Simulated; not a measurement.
{"formula": "C4H10Bi", "space_group": "P2_1/c", "property": "effective masses", "method": {"name": "r²SCAN+rVV10 without spin–orbit coupling or phonons, as the bare bands' conductivity masses, averaged over each edge's carriers at 300 K", "program": "The DFT code and BoltzTraP2 26.3.1", "known_error": "We have no test on crystals of molecules, whose masses depend strongly on the functional, and whose real carriers often hop as small polarons."}, "notes": ["A carrier's mass is the harmonic mean over directions.", "The distance to the next band is the least at one k-point, among the states within 0.1 eV of the edge.", "Spin–orbit coupling on its heavy atoms can change the masses markedly.", "Coordinates of k are in the reciprocal axes of the conventional cell.", "The remaining notes are on the crystal's structure and ground state.", "Without spin–orbit coupling, the gap in r²SCAN+rVV10 of a compound of Pb, Bi or Po can be far wider than the real one, as it is in PbTe and Bi₂Te₃.", "With spin–orbit coupling a gap in r²SCAN+rVV10 is usually too narrow, so it needn't be nearer the real one than the gap without."], "values": {"electron_mass_mₑ": 1.3, "electron_masses_by_direction_mₑ": {"at 2° from c": 0.72, "along b": 1.3, "at 2° from the normal to the bc plane": 12}, "electron_density_of_states_mass_mₑ": 1.8, "effective_density_of_conduction_states_at_300_K_per_cm3": 6.2e+19, "conduction_bottom_at": "zone-boundary point k = (0.5, 0, 0)", "distance_to_the_next_conduction_band_eV": 0.48, "hole_mass_mₑ": 1.7, "hole_masses_by_direction_mₑ": {"at 2° from c": 0.99, "along b": 1.4, "at 2° from the normal to the bc plane": 22}, "hole_density_of_states_mass_mₑ": 2.2, "effective_density_of_valence_states_at_300_K_per_cm3": 8.3e+19, "valence_top_at": "zone-boundary point k = (0.5, 0, 0)", "distance_to_the_next_valence_band_eV": 0.43}, "structure": {"cell": {"a": 9.316, "b": 7.007, "c": 9.564, "beta": 113.25}, "sites": [["C", "4e", 0.1294, 0.1148, 0.3689], ["C", "4e", 0.1646, 0.6192, 0.4985], ["C", "4e", 0.223, 0.1039, 0.5392], ["C", "4e", 0.3022, 0.672, 0.4592], ["Bi", "4e", 0.4423, 0.5838, 0.1135], ["H", "4e", 0.0193, 0.1924, 0.3415], ["H", "4e", 0.0811, 0.7365, 0.476], ["H", "4e", 0.0984, 0.5265, 0.8175], ["H", "4e", 0.1003, 0.4972, 0.4318], ["H", "4e", 0.1549, 0.0428, 0.5988], ["H", "4e", 0.1938, 0.1881, 0.3109], ["H", "4e", 0.2023, 0.5802, 0.6185], ["H", "4e", 0.264, 0.2439, 0.5886], ["H", "4e", 0.2654, 0.7175, 0.3409], ["H", "4e", 0.3834, 0.5529, 0.4781]], "relaxed_in": "r²SCAN+rVV10", "starting_structure": "a measured one from the Crystallography Open Database"}, "ground_state": {"method": "r²SCAN+rVV10", "program": "dft", "energy_above_hull_meV_per_atom": 133, "magnetic_order": "none"}, "notes_on_the_results": {"notes": ["The remaining notes are on the crystal's structure and ground state.", "Its volume ends 8% smaller than in the measured structure from which it began. The calculation leaves out thermal and zero-point expansion."]}, "run_times": {"this_property": ["r²SCAN+rVV10 single point with band energies, 6 runs (60 atoms, 24 k-points): from 16 s (bands at 206 k-points) to 71 s (bands at 320 k-points) on 16 vCPUs, summing to 3.9 min.", "BoltzTraP2, band interpolation and Boltzmann transport (60 atoms, 4 bands, 715 irreducible k-points): 13 s on 4 vCPUs (Intel Xeon).", "Together these used 63 vCPU-minutes."]}}